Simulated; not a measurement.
{"formula": "PtVSe4", "space_group": "Cm", "property": "one free layer's structure and bands, and the energy to peel it off the crystal", "method": {"name": "r²SCAN+rVV10, with HSE06 for the gap that is marked so", "program": "dft", "known_error": "Layers with moments or a Hubbard U are all but untested against measurement, and in our tests of r²SCAN+rVV10 on others its exfoliation energies lay within the wide scatter of measurements for three crystals and 35% under the one measurement for a fourth, the gaps of 11 monolayers were on average a fifth narrower than tunnelling spectra give on a substrate (which itself narrows them), and the ionisation energies of three dichalcogenides were within 0.15 eV of the usual values on a substrate, so that with the narrow gaps their affinities came out 0.4 to 0.6 eV too large, while wide-gap BN's ionisation energy was 1.5 eV too small. Those tests were all without HSE06."}, "notes": ["X lies along the layer's a, and Y along its b.", "Here k is in the reciprocal vectors of the layer's cell.", "The layer is polar, so its ionisation energies and affinities are for its lower face and then its upper one, by the heights in its structure.", "The layer's other figures leave out spin–orbit coupling.", "The free layer keeps the order of spins that it has within the crystal, and no other was tried.", "The shortest contact between the crystal's layers is Se–Se.", "The layer was relaxed with about 14 Å of vacuum between its images, keeping its symmetry, and wasn't tested for distortions or unstable vibrations. Its cell is converged to about 0.3% by its stress, with any steps made between relaxations in fixed cells.", "The space group and the ground state are the bulk crystal's, as are the sizes of the errors in the later notes, though their warnings about the method hold for the layer too.", "The remaining notes are on the crystal's structure and ground state.", "Without a U, the gap in r²SCAN+rVV10 of a compound with moments on an open d shell can be several times too narrow.", "r²SCAN+rVV10 can choose the wrong magnetic order, or give one to a crystal that really has none."], "caution": "Some of these results are doubtful; see the notes after them.", "values": {"exfoliation_energy_meV_per_Å2": 22.5, "exfoliation_energy_meV_per_atom": 80, "layer_band_gap_eV": 0.6, "layer_gap_is_direct": null, "layer_least_direct_gap_within_one_spin_eV": 0.67, "layer_least_direct_gap_at": "a point 0.5 of the way from Γ to S", "layer_band_gap_hse06_eV": 1.04, "layer_band_gap_with_spin_orbit_eV": 0.54, "layer_ionisation_energy_eV": [5.51, 5.41], "layer_electron_affinity_eV": [4.91, 4.81], "layer_step_in_vacuum_level_eV": 0.1, "layer_magnetic_order": "ferromagnetic", "layer_net_moment_μB_per_formula_unit": 1.0, "layer_thickness_between_outermost_nuclei_Å": 3.31, "layer_strain_when_freed_percent": {"least": -0.3, "greatest": 0.0}, "layer_spacing_in_the_crystal_Å": 6.1, "shortest_contact_between_layers_Å": 3.55}, "structure": {"free_layer": {"layer_group_in_its_standard_setting": "pm11", "cell": {"a": 3.584, "b": 5.89, "gamma": 90.0}, "columns": ["element", "x", "y", "height_Å", "moment_within_its_sphere_μB"], "atoms": [["Pt", 0.0, 0.0695, 0.038, -0.02], ["V", 0.5, 0.6472, -0.031, 1.2], ["Se", 0.0, 0.747, -1.657, -0.1], ["Se", 0.5, 0.2596, -1.266, -0.05], ["Se", 0.0, 0.4358, 1.315, -0.07], ["Se", 0.5, 0.9282, 1.657, -0.06]], "relaxed_in": "r²SCAN+rVV10"}, "bulk_crystal": {"cell": {"a": 12.399, "b": 3.594, "c": 5.891, "beta": 100.22}, "sites": [["Pt", "2a", 0, 0, 0], ["V", "2a", 0.4957, 0, 0.5766], ["Se", "2a", 0.1052, 0, 0.4051], ["Se", "2a", 0.3929, 0, 0.1501], ["Se", "2a", 0.6331, 0, 0.9112], ["Se", "2a", 0.8625, 0, 0.6248]], "relaxed_in": "r²SCAN+rVV10", "starting_structure": "a calculated one from the Alexandria database"}}, "ground_state": {"method": "r²SCAN+rVV10", "program": "dft", "energy_above_hull_meV_per_atom": 49, "magnetic_order": "ferromagnetic"}, "notes_on_the_results": {"notes": ["The layer's gap comes out indirect, with its valence top at a point near k = (0.25, 0.5) and its conduction bottom at X, but by under 0.1 eV, too little for the method to settle.", "In HSE06, by the DFT code, at the same positions and without spin–orbit coupling or a dipole correction, the layer's gap is 1.04 eV. The crystal's gap in HSE06 is 0.70 eV.", "In the DFT code's r²SCAN+rVV10, with no dipole correction, the layer's gap is 0.54 eV with spin–orbit coupling and 0.60 eV without. The run with the coupling was started with the spins along the layer's normal."]}, "run_times": {"this_property": ["r²SCAN+rVV10 single point, 9 runs (6 atoms, 324 k-points, spin-polarised): 16 to 24 s each on 16 vCPUs (AMD EPYC), summing to 2.8 min.", "r²SCAN+rVV10 single point, 2 runs (6 atoms, 54 k-points, spin-polarised, cell with vacuum): 29 to 32 s each on 4 vCPUs (AMD EPYC).", "r²SCAN+rVV10 relaxation in a fixed cell, 4 runs (6 atoms, 54 k-points, spin-polarised, cell with vacuum): from 11 s (4 steps) to 21 s (7 steps) on 16 vCPUs (AMD EPYC), summing to 58 s.", "r²SCAN+rVV10 single point with band energies, 4 runs (6 atoms, 54 k-points, spin-polarised, cell with vacuum): from 21 s (bands at 116 k-points) to 30 s (bands at 89 k-points) on 16 vCPUs (AMD EPYC), summing to 1.7 min.", "r²SCAN+rVV10 single point with band energies, 3 runs (6 atoms, spin-polarised): from 27 s (30 k-points, bands at 21 k-points) to 35 s (54 k-points, bands at 9 k-points, cell with vacuum) on 4 vCPUs (AMD EPYC), summing to 94 s.", "HSE06 single point with band energies, 4 runs (6 atoms, bands at 10 k-points, spin-polarised): from 46 s (72 k-points) to 61 s (18 k-points, cell with vacuum) on 16 vCPUs (AMD EPYC), summing to 3.7 min.", "PBEsol+U single point, 4 runs (6 atoms, spin-polarised): from 9 s (25 k-points) to 11 s (12 k-points, cell with vacuum) on 4 vCPUs (AMD EPYC), summing to 39 s.", "PBEsol+U search for the lowest filling of the orbitals, 2 runs (6 atoms, spin-polarised, light settings): 36 s (25 k-points) and 39 s (12 k-points, cell with vacuum) on 4 vCPUs (AMD EPYC).", "r²SCAN+rVV10+SOC single point with band energies (6 atoms, 30 k-points, bands at 21 k-points): 18 s on 16 vCPUs (AMD EPYC).", "Together these used 2.8 vCPU-hours."]}}